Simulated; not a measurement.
{"step": "Al(CH3CH(CH2)CH3)2* + CuI* → Al(CH3CH(CH2)CH3)2I* + Cu*", "abbreviations": {"CH3CH(CH2)CH3": "isobutyl, C4H9"}, "face": "θ-CuAl₂(001)", "about": "Part of a network of reactions for the thermal atomic layer deposition of CuAl2 on itself. The slab was cut from the crystal at rev-vdW-DF2's lattice (a = 6.044, c = 4.870 Å), and is 7.1 Å thick, with its lowest 55% of atoms held and Al outermost. In rev-vdW-DF2 it had the lowest surface energy of 29 endings of 9 low-index faces that aren't polar, each in its smallest cell, at chemical potentials midway between those of the film's equilibria with its two neighbouring solids. In rev-vdW-DF2's tests of this slab with Cl, CO and an adatom, a finer k-mesh than the energies' moved an energy of adsorption by up to 0.07 eV (5.8%), a wider cell (where the site was the same) by 0.02 eV (1.8%), and more held layers by 0.10 eV (8.0%), where the percentages are of those energies' mean size. The film is taken to be this form of the crystal, though it may grow in another, or be amorphous.", "method": "Plane-wave PAW DFT in our DFT code. rev-vdW-DF2 made the structures and vibrations, from starts that learned potentials proposed, and r²SCAN+rVV10, optB88-vdW and RPBE are single points on those structures. optB88-vdW is close kin to rev-vdW-DF2, so their agreement shows little, and RPBE has no dispersion, so it binds large fragments too weakly. A star marks what is adsorbed. Each fragment is alone in its cell on a clean face, where a film that grows is crowded and rough. Energies are electronic, with no zero-point energy unless they say so. The slab is Al80Cu30, with its lowest 60 atoms held, in a cell of 1.83 nm² by 27.5 Å, with a dipole correction. Its k-mesh is 2×2 shifted for structures and 3×3 for energies, which are extrapolated from a Gaussian smearing of 0.2 eV. Each energy had a search for lower electronic states. rev-vdW-DF2's also tested for a magnet, and the other methods have spin only where it found one. Wavenumbers are with the slab held still, so by the reduced mass the stretch of a bond to one of its atoms is too low, by up to about half where that atom is much the lighter. Reactants and products are each at their lowest found, and apart, from runs that aren't among those timed here. For a metal complex that any cycle doses, a whole silane, H2, O2, O3 and N2O, that is only among the forms in which it lands from the gas. Atoms count as bonded within 1.22 times the sum of their covalent radii plus 0.1 Å, and hollows of different stacking aren't told apart.", "search": "The learned potential PET-MAD began 18 scans and 40 guesses with the bonds half made, and refined the lowest, which it also tried at 24 other places. Another learned potential climbed from 32 copies of the lowest tops. DFT tried 2 of the lowest paths, and a lower one may exist. Moves between sites and conformers are taken to be faster than the step. One calculator jumped between all these structures, which is the likely cause of any warning on its trajectory's energy.", "known_errors": ["Against 15 barriers of small molecules on Ru, Rh, Ir and NiAl, derived from measurements (three are those of functionals that match molecular beams, one of them RPBE), the mean absolute error was 0.41 eV (46% of the mean size) in rev-vdW-DF2, 0.50 (55%) in r²SCAN+rVV10, 0.35 (39%) in optB88-vdW and 0.16 (18%) in RPBE. On average rev-vdW-DF2 put the 7 from the gas 0.56 eV (77%) too low, the 5 splittings on the surface 0.29 eV (31%) too low and the 3 recombinations 0.28 eV (22%) too high. In rev-vdW-DF2, 29 differences between them of over 0.2 eV (0.87 on average) were 58% off, and 86% had the right sign. So rev-vdW-DF2 missed our pass mark (0.2 eV and 25%, with differences under 50% off and 85% right in sign). RPBE met it. Trends between faces are barely tested. No measured case had a halogen, a precursor or a large ligand, or was on Mo or a silicide.", "In all 26 whole reactions that were checked against tabulated enthalpies (of metal halides, carbonyls and RuO₄), all four methods put the way from the gaseous precursor to the film too far uphill, by a mean 1.6 to 1.9 eV a molecule (47% to 57% of the mean size). Their spread doesn't show this error, and how it's shared among the steps is unknown.", "A random 162 steps were searched again on PET-MAD alone, about three times as hard and from another seed. In rev-vdW-DF2 its top was over 0.1 eV lower (about 14% of a typical barrier) in 24, and that much higher in 11. Only 10 of the lower ones were converged saddles that lead to the products, and those were at most 0.5 eV lower.", "As a test of the program alone, VASP made r²SCAN+rVV10 single points on the same structures for 1099 steps of smaller fragments without spin. Its barriers differed from our DFT code's by a mean 0.004 eV (0.6% of their mean size), and by at most 0.03."], "outcome": "The top is a saddle that was converged on DFT's forces, with a negative curvature along its mode. DFT relaxations from its two sides gave the structures before and after it. Those could stop at 0.05 eV/Å, so either may be a shelf and no true minimum.", "top_above_the_reactants_eV": {"rev-vdW-DF2": 0.82, "r²SCAN+rVV10": 0.84, "optB88-vdW": 0.92, "RPBE": 1.07, "range": "0.25 eV, 27% of their mean size (0.10 eV without RPBE)"}, "reaction_energy_eV": {"rev-vdW-DF2": 0.04, "r²SCAN+rVV10": -0.13, "optB88-vdW": 0.03, "RPBE": 0.35, "range": "0.48 eV, 349% of their mean size (0.17 eV without RPBE)", "signs": "differ"}, "rates": {"about": "By transition-state theory, at kT/h over the highest in free energy of the top and the two sides, with no tunnelling, diffusion or count of equivalent paths. Where two fragments meet, a constant is per site, and is to be multiplied by both coverages. The adsorbate's atoms vibrate harmonically on a rigid slab, with imaginary modes and those under 50 cm⁻¹ raised to that, which understates the entropy of what is loosely bound.", "°C": [200, 300, 400], "forward": {"rev-vdW-DF2_zero_point_change_to_the_top_eV": 0.01, "rev-vdW-DF2_prefactor_over_the_top_at_300_°C_per_s": "1.9e+11", "log10_rate_constant_per_s": {"rev-vdW-DF2": [2.4, 4.0, 5.0], "r²SCAN+rVV10": [2.3, 3.8, 4.9], "optB88-vdW": [1.4, 3.1, 4.3], "RPBE": [-0.2, 1.8, 3.2], "range": [2.6, 2.2, 1.8], "range_without_RPBE": [1.0, 0.9, 0.7]}}, "backward": {"rev-vdW-DF2_zero_point_change_to_the_top_eV": 0.0, "rev-vdW-DF2_prefactor_over_the_top_at_300_°C_per_s": "8.7e+11", "log10_rate_constant_per_s": {"rev-vdW-DF2": [3.7, 5.1, 6.1], "r²SCAN+rVV10": [1.6, 3.4, 4.7], "optB88-vdW": [2.5, 4.2, 5.3], "RPBE": [4.3, 5.7, 6.6], "range": [2.7, 2.3, 1.9], "range_without_RPBE": [2.1, 1.7, 1.4]}}}, "in_rev-vdW-DF2": {"apart": {"Al(CH3CH(CH2)CH3)2*": "Al to 2 Al", "CuI*": "Cu to 4 Al and 1 Cu; I to 1 Al", "Al(CH3CH(CH2)CH3)2I*": "Al to 2 Al; I to 1 Al", "Cu*": "Cu to 4 Al and 2 Cu"}, "along_the_path": {"before": {"eV_against_the_top_on_the_structures_mesh": -0.74, "parting_Cu28–I29_Å": 2.54, "forming_Al1–I29_Å": 5.11, "bonded": "Al to 4 Al and 1 Cu; C to 1 Al; Cu to 4 Al and 1 Cu; I to 1 Al"}, "top": {"eV_against_the_top_on_the_structures_mesh": 0.0, "parting_Cu28–I29_Å": 4.03, "forming_Al1–I29_Å": 3.56, "bonded": "Al to 4 Al and 1 Cu; C to 1 Al; Cu to 4 Al and 1 Cu; I to 1 Al"}, "after": {"eV_against_the_top_on_the_structures_mesh": -0.1, "parting_Cu28–I29_Å": 4.6, "forming_Al1–I29_Å": 2.79, "bonded": "Al to 4 Al and 1 Cu; C to 1 Al; Cu to 4 Al and 1 Cu; I to 1 Al"}}, "at_the_top": {"bonds_to_the_slab_Å": {"Al1–Cu(s)": [2.51], "Al1–Al(s)": [2.69, 2.8, 2.99, 3.04], "C2–Al(s)": [2.25], "Cu28–Cu(s)": [2.38], "Cu28–Al(s)": [2.52, 2.53, 2.55, 2.56], "I29–Al(s)": [2.74]}, "own_bonds_Å": {"Al1–C2": 2.2, "C2–C5": 1.55, "C5–C7": 1.53, "C5–C11": 1.53, "Al1–C15": 2.02, "C15–C18": 1.54, "C18–C20": 1.53, "C18–C24": 1.53}, "bader_charge_e": -1.41, "bader_charges_e": {"Al1": 1.62, "C2": -0.88, "C5": 0.08, "C7": 0.01, "C11": 0.02, "C15": -0.67, "C18": 0.09, "C20": 0.01, "C24": 0.02, "Cu28": -0.82, "I29": -0.66}, "work_function_eV": {"clean": 4.06, "with_it": 4.08}, "d_band_centre_of_the_bonded_atoms_when_clean_eV": -3.83, "largest_move_of_a_slab_atom_Å": 0.31, "wavenumbers_cm-1": "21i 31 41 52 65 71 83 87 102 104 106 106 114 125 146 164 174 183 220 237 247 251 272 289 342 362 363 391 474 498 521 529 642 787 792 894 898 921 942 942 946 974 1011 1022 1053 1147 1152 1165 1168 1182 1191 1282 1291 1305 1321 1341 1346 1349 1358 1367 1374 1428 1428 1435 1440 1445 1449 1451 1453 2820 2835 2860 2876 2881 2911 2918 2920 2925 2928 2977 2981 2990 2992 2994 2997 2999 3001", "structure_Å": "Al1 0.00 0.00 1.69; C2 0.47 2.00 2.49; H3 0.77 1.27 3.28; H4 1.46 2.47 2.30; C5 -0.46 3.03 3.17; H6 -0.70 3.82 2.42; C7 -1.79 2.42 3.62; H8 -2.45 3.20 4.04; H9 -2.33 1.95 2.78; H10 -1.63 1.66 4.39; C11 0.27 3.71 4.33; H12 1.20 4.18 4.00; H13 0.52 2.97 5.11; H14 -0.37 4.48 4.79; C15 -0.95 -1.14 3.05; H16 -1.44 -1.91 2.43; H17 -1.78 -0.47 3.36; C18 -0.36 -1.82 4.30; H19 -1.23 -2.27 4.83; C20 0.57 -2.98 3.93; H21 1.45 -2.62 3.38; H22 0.92 -3.50 4.83; H23 0.05 -3.71 3.30; C24 0.29 -0.84 5.27; H25 0.62 -1.36 6.19; H26 -0.40 -0.04 5.57; H27 1.19 -0.37 4.83; Cu28 5.51 2.66 1.29; I29 3.36 -0.42 2.77; Cu(s) 0.20 -0.03 -0.82; Al(s) 2.58 0.04 0.19; Al(s) 0.44 -2.46 -0.04; Al(s) 0.14 2.29 0.29; Al(s) -2.24 -0.03 0.01; Cu(s) 5.55 2.68 -1.08; Al(s) 7.78 2.72 0.19; Al(s) 5.68 0.39 0.10; Al(s) 5.54 4.93 0.20; Al(s) 3.28 2.63 0.05"}}, "notes": ["Whatever has over nine atoms other than H is in a wider cell than the rest. Each energy is taken against its own cell's clean slab."], "doubts": ["Some of these results are doubtful; see the notes after them."], "notes_on_the_results": {"doubts": ["Cu* moves distant atoms of the slab by up to 0.63 Å, so its energy may include a change of the face itself."]}, "run_times": ["a search for a fragment's poses with the learned potential PET-MAD (137 atoms): 1,227 s on 16 vCPUs (AMD EPYC).", "a search for a step's saddles with the learned potential PET-MAD (139 atoms): 4,277 s on 16 vCPUs (Intel Xeon).", "rev-vdW-DF2 search for a saddle and its ends in our DFT code, with the learned potential PET-MAD choosing the steps, 2 runs (139 atoms): 681 to 17,562 s each on 16 vCPUs (AMD EPYC, Intel Xeon).", "rev-vdW-DF2 relaxation of a slab in our DFT code (110 atoms): 31 s on 16 vCPUs (AMD EPYC).", "rev-vdW-DF2 single point on a slab in our DFT code, with a search for lower electronic states, 3 runs (110 to 139 atoms): 26 to 379 s each on 16 vCPUs (AMD EPYC, Intel Xeon).", "r²SCAN+rVV10 single point on a slab in our DFT code, with a search for lower electronic states, 2 runs (110 to 139 atoms): 165 to 297 s each on 16 vCPUs (AMD EPYC).", "optB88-vdW single point on a slab in our DFT code, with a search for lower electronic states, 2 runs (110 to 139 atoms): 61 to 143 s each on 16 vCPUs (AMD EPYC, Intel Xeon).", "RPBE single point on a slab in our DFT code, with a search for lower electronic states, 2 runs (110 to 139 atoms): 47 to 95 s each on 16 vCPUs (AMD EPYC).", "searches for saddles and their ends with a learned potential, and not DFT (139 atoms): 29 s on one shared H100.", "rev-vdW-DF2 force constants of an adsorbate by finite differences in our DFT code, 5 runs (139 atoms): 688 to 2,655 s each on 16 vCPUs (AMD EPYC, Intel Xeon)."]}